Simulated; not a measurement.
{"formula": "Sc2HfGa", "space_group": "P4/mmm", "property": "orbital make-up of the electronic states", "method": {"name": "r²SCAN, with Löwdin's projections of the states", "program": "our DFT code", "known_error": "In our tests on 61 crystals, our DFT code and VASP agreed within 0.05 eV on a centre and 1 point on a share nine times in ten, but another choice of orbitals often changes a share by 10 to 60% of itself, and typically moves a centre by 0.1 eV, or by 0.3 for an early metal's d and 0.7 for a metal's p."}, "notes": ["Our DFT code projects the states on free atoms' orbitals, made orthogonal by Löwdin's method, and our own script averages over energy, so counts and shares are approximate.", "A shell's centre is the mean energy of the middle 80% of its filled states, over all its element's atoms, and its marks are the means around their 10% and 90% points. Its count includes its share of the bonds, so a formally empty shell has one too.", "Energies are from the Fermi level, and states are counted down to −17 eV. A shell may have gaps between its marks, so its centre is a mean and needn't be a level. Weight in a distant band can pull a mark far out, and the centre too.", "Densities of states are of both spins, and are converged to about 5%, except beside narrow peaks and in dips. Those at the Fermi level are averaged over about 0.1 eV, so beside a steep edge they take in its tail.", "The rest of the states lies in shells that aren't named, such as most elements' outer s, or in no orbital, as between the atoms. Most metals' empty p shells aren't projected on, so their neighbours' counts and shares take in part of that weight.", "The d shell of Sc is wide enough to take in part of the neighbours' states, so its weight in the filled states and at the Fermi level can be too high.", "These states are calculated without spin–orbit coupling, which would split Hf 5d."], "structure": {"cell": {"a": 3.231, "c": 8.037}, "sites": [["Sc", "2g", 0, 0, 0.2749], ["Hf", "1c", 0.5, 0.5, 0], ["Ga", "1d", 0.5, 0.5, 0.5]], "relaxed_in": "r²SCAN", "starting_structure": "a calculated one from the Alexandria database"}, "values": {"filled_shells": {"Sc 3d": {"electrons_per_atom": 1.8, "centre_eV": -1.43, "lower_mark_eV": -4.1, "upper_mark_eV": -0.2}, "Hf 5d": {"electrons_per_atom": 3.1, "centre_eV": -1.15, "lower_mark_eV": -2.6, "upper_mark_eV": -0.3}, "Ga 4s": {"electrons_per_atom": 1.3, "centre_eV": -6.52, "lower_mark_eV": -8.4, "upper_mark_eV": -3.2}, "Ga 4p": {"electrons_per_atom": 2.5, "centre_eV": -2.4, "lower_mark_eV": -5.8, "upper_mark_eV": -0.7}}, "states_at_the_fermi_level_per_eV_per_atom": 0.86, "mean_states_per_eV_per_atom_in_ranges_from_the_fermi_level": {"−1.5 to 0 eV": 0.96, "−0.3 to 0 eV": 0.71, "0 to 0.3 eV": 1.01, "0 to 1.5 eV": 0.86}, "shares_at_the_fermi_level_percent": {"Sc 3d": 54, "Hf 5d": 28, "Ga 4p": 8, "Ga 4s": 1, "the rest": 9}, "states_at_the_fermi_level_per_eV_per_atom_of_its_element": {"Sc 3d": 0.93, "Hf 5d": 0.98, "Ga 4s": 0.023, "Ga 4p": 0.29}}, "ground_state": {"method": "r²SCAN", "program": "our DFT code", "energy_above_hull_meV_per_atom": 96, "magnetic_order": "none"}, "notes_on_the_results": {"notes": ["Within 1.5 eV of the Fermi level the density of states, per eV and atom and averaged over about 0.1 eV, is highest (1.53) at −1.00 eV. It stays above half of that from −1.53 to −0.33 eV, which reaches beyond those 1.5 eV. Within 1.5 eV of the Fermi level it is lowest (0.55) at +1.05 eV."]}, "run_times": {"this_property": ["Our DFT code, r²SCAN single point with density of states (4 atoms, 605 k-points, 3,200-point k-mesh for the density of states): 17 s on 4 vCPUs (Intel Xeon)."]}}